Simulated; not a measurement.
{"formula": "C16H8In2O10", "space_group": "I4_122", "property": "Bader charges", "method": {"name": "r²SCAN+rVV10, with Bader's analysis of the density", "program": "our DFT code", "known_error": "In our tests on over 100 crystals, our DFT code's and VASP's mean charges of an element differed by 0.01 e in the median, and by about 0.3 e at most, in perchlorates, where our DFT code's match a calculation with all the electrons."}, "notes": ["Sites are numbered by element in the order of the structure's list, and are given only where an element's atoms differ by 0.05 e or more.", "A Bader charge is not an oxidation state: in a salt it's usually smaller, and in an alloy it also counts how the atoms share the space.", "Our own script averages the atoms' charges, and gives any maximum of the density on a bond between two like atoms of a non-metal or metalloid to those atoms.", "The remaining notes are on the crystal's structure and ground state.", "The gap in r²SCAN+rVV10 is typically 20 to 30% too narrow, by our tests."], "values": {"mean_charges_e": {"In": 2.11, "H": 0.21, "C": 0.42, "O": -1.26}, "charges_of_unlike_sites_e": {"H1": 0.11, "H2": 0.58, "H3": 0.07, "C1": 0.0, "C2": 0.01, "C3": -0.03, "C4": -0.01, "C5": 1.72}, "mean_basin_volumes_Å3": {"In": 11.5, "H": 5.7, "C": 9.5, "O": 16.8}}, "structure": {"cell": {"a": 15.53, "c": 12.377}, "sites": [["In", "8e", 0.1857, 0.8143, 0], ["H", "8c", 0, 0, 0.1257], ["H", "8f", 0.6864, 0.25, 0.125], ["H", "16g", 0.0641, 0.6228, 0.8261], ["C", "8c", 0, 0, 0.213], ["C", "8c", 0, 0, 0.4403], ["C", "16g", 0.0368, 0.5678, 0.8678], ["C", "16g", 0.0388, 0.5668, 0.9803], ["C", "16g", 0.0842, 0.6368, 0.0403], ["O", "8f", 0.7482, 0.25, 0.125], ["O", "16g", 0.095, 0.7074, 0.992], ["O", "16g", 0.1091, 0.6181, 0.1347]], "relaxed_in": "r²SCAN+rVV10", "starting_structure": "a measured one from the Crystallography Open Database"}, "ground_state": {"method": "r²SCAN+rVV10", "program": "our DFT code", "energy_above_hull_meV_per_atom": 179, "magnetic_order": "none"}, "notes_on_the_results": {"notes": ["The basins leave out 48% of the cell, where the density is under 0.001 electrons per bohr³."]}, "run_times": {"this_property": ["Our DFT code, r²SCAN+rVV10 single point with Bader charges (72 atoms, 3×3×3 k-mesh): 66 s on 16 vCPUs (AMD EPYC)."]}}